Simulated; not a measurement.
{"formula": "Ca4RhAu2", "space_group": "R-3m", "property": "optical response and colour of a metal", "method": {"name": "r²SCAN", "program": "dft", "known_error": "In our tests on 21 metals, its reflectance near 633 nm missed the measured one by 4 percentage points in the median, but by 19 to 28 in copper, TiN and AuAl₂, and in an earlier test by 38 in VN."}, "notes": ["The spectrum is that of independent particles, without local fields or spin–orbit coupling. The free electrons' damping isn't calculated, but taken as 0.1 eV. The transitions between bands are smeared by 0.1 eV, and their lifetimes, which would smooth peaks and dips, are left out.", "A reflectance is a flat surface's at normal incidence, and the colour is that of its mirror reflection in daylight. They and ε are means over polarisations. The film is free-standing and has that mean ε, and the sunlight is AM1.5G. The sphere is far smaller than the wavelength, and a value for a range is a mean over photon energy. The dip is the lowest clear local minimum from 390 to 750 nm, and its place is only rough.", "r²SCAN puts the filled d bands of Au too high, so any transitions from them begin too low, in a true metal by some tenths of an eV.", "The lowest plasmon is taken as the first energy at which ε₁ rises through zero with an ε₂ under 2, or under 5 if that zero is sharp. The strongest peak of energy loss can lie far higher."], "values": {"unscreened_plasma_energy_of_free_electrons_eV": 3.2, "least_unscreened_plasma_energy_over_polarisations_eV": 3.09, "polarisation_of_plasmon_and_onset": "none, as they are those of the mean ε", "lowest_plasmon_eV": 7.86, "interband_onset_eV": null, "reflectance_percent": {"450 nm": 67, "550 nm": 66, "633 nm": 62, "650 nm": 61}, "permittivity_at_633_nm": {"ε1": -8.4, "ε2": 17}, "dip_in_reflectance": {"wavelength_nm": 740, "reflectance_percent": 55}, "interband_ε2": {"0.5 eV": 60, "0.75 eV": 66, "1 eV": 46, "1.25 eV": 18, "1.5 eV": 13, "2 eV": 15, "3 eV": 2.9, "5 eV": 4.8}, "plasmonic_quality_−ε1/ε2_at_633_nm": 0.51, "colour_CIELAB": {"L*": 85, "a*": -2, "b*": 0, "C*": 2}, "sunlight_absorbed_by_an_opaque_piece_percent": 35, "daylight_through_a_10_nm_film_percent": 35, "width_of_hyperbolic_range_eV": 0.0, "absorption_of_a_small_sphere_in_water_um2_per_um3": {"400 to 700 nm": 41, "700 to 1350 nm": 6.8}, "mean_interband_ε2_from_800_to_2500_nm": 40}, "structure": {"cell": {"a": 4.996, "c": 24.63}, "sites": [["Ca", "6c", 0, 0, 0.1219], ["Ca", "6c", 0, 0, 0.372], ["Rh", "3a", 0, 0, 0], ["Au", "6c", 0, 0, 0.2499]], "relaxed_in": "r²SCAN", "starting_structure": "a calculated one from the Alexandria database"}, "ground_state": {"method": "r²SCAN", "program": "dft", "energy_above_hull_meV_per_atom": 40, "magnetic_order": "none"}, "notes_on_the_results": {"notes": ["The free electrons' plasma energy is 3.20 eV (3.1 across c and 3.4 along c). The mean ε₁ first rises through zero at 0.50 eV, but with an ε₂ of 68 that is too damped to count as a plasmon. The lowest zero that is sharp, or has little loss, is the plasmon at 7.86 eV. By axis, the lowest plasmons are: 7.88 eV (a zero at 0.43 eV is too damped) across c and 7.83 eV (a zero at 3.89 eV is too damped) along c.", "Up to 8 eV, the mean ε₂ of the transitions between bands has local peaks of 18 at 1.8 eV, 3.8 at 3.4 eV and 6.5 at 5.3 eV. It is already over 1 at 0.3 eV, the lowest energy that is looked at, so no onset is given. A clear window, in which it stays under 1 just above the plasmon, is looked for only where the plasmon lies under 5 eV.", "At 633 nm, depending on the polarisation, it reflects 64% across c and 60% along c, a contrast of 4 points.", "Between 0.5 and 5 eV, a small sphere of it in water absorbs with its most prominent peak at 2.95 eV, where its cross-section for each volume is 104 μm² per μm³ and ε is −3.0 + 2.9i for the polarisation that absorbs most. The sphere's plasmon needs ε₁ near −3.5 and a small ε₂.", "From 0.44 eV to 0.72 eV, ε₁ is negative for one polarisation and positive for another, and that is the widest of several such stretches. But to count as hyperbolic it has to be larger in size than ε₂ in both, and no such range is 0.05 eV wide. Within that stretch it comes nearest at 0.54 eV, where ε is 10 + 68i across c and −11 + 67i along c."]}, "run_times": {"this_property": ["r²SCAN single point with independent-particle optics (7 atoms, 392 k-points, 124 bands, k·p interpolation between the k-points): 82 s on 4 vCPUs (AMD EPYC)."]}}